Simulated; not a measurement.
{"formula": "AgCuIn2Te2Se2", "space_group": "C2", "property": "Pockels effect", "method": {"name": "r²SCAN perturbation theory for χ⁽²⁾, the Raman tensors and the Born charges, and r²SCAN+rVV10 finite displacements for the vibrations at Γ, in a clamped cell at 0 K and at low optical frequency", "program": "The DFT code, with our own scripts for combining those by Veithen, Gonze and Ghosez's formula", "known_error": "The error of these figures isn't known, since our tests against measurement counted no such run."}, "notes": ["Copper's filled 3d levels lie too high in r²SCAN, which often makes the gap far too narrow, so the electrons' response may be several times too large.", "If spin–orbit coupling, which this response leaves out, makes the real gap narrower than r²SCAN's is without it, the electrons' response is probably larger, and if it closes or inverts the gap these values don't hold.", "The remaining notes are on the crystal's structure and ground state.", "The ground state's two gaps alone don't show whether spin–orbit coupling has inverted the bands.", "r²SCAN+rVV10 puts Cu's and Ag's filled d levels too high, so such a compound's gap is typically 0.6 to 1.1 eV too narrow, and can close.", "With spin–orbit coupling a gap in r²SCAN+rVV10 is usually too narrow, unless the bands are inverted, so it needn't be nearer the real one than the gap without."], "caution": "Some of these results are doubtful; see the notes after them.", "structure": {"cell": {"a": 8.601, "b": 12.203, "c": 6.131, "beta": 134.63}, "sites": [["Ag", "2a", 0, 0, 0], ["Cu", "2b", 0, 0.2774, 0.5], ["In", "2a", 0, 0.5085, 0], ["In", "2b", 0, 0.7693, 0.5], ["Te", "4c", 0.2244, 0.1469, 0.961], ["Se", "4c", 0.2337, 0.384, 0.4908]], "relaxed_in": "r²SCAN+rVV10", "starting_structure": "a calculated one from the Materials Project"}, "values": {"largest_r_pm_per_V": null, "largest_n3r_pm_per_V": null, "largest_n3r_over_the_permittivity_along_the_field_pm_per_V": null}, "ground_state": {"method": "r²SCAN+rVV10", "program": "dft", "energy_above_hull_meV_per_atom": 26, "magnetic_order": "none"}, "notes_on_the_results": {"notes": ["This run failed a check, so its figures are only in these notes, as calculated, and aren't given as values. In r²SCAN+rVV10 the gap is only 0.23 eV, under our limit of 0.3 eV, below which a response of third order may be far off. In r²SCAN+rVV10 the least direct gap is only 0.23 eV, under our limit of 0.7 eV, below which a response of third order depends strongly on the gap, and may not be converged. In r²SCAN+rVV10 the least direct gap is only 0.23 eV, under our limit of 0.3 eV, below which the response to a field may not be converged.", "The electrons' response keeps r²SCAN's own gap, which is about 0.3 eV on its k-mesh, though a mesh can miss the band edges. The cell is clamped, as above its acoustic resonances, so the part that a piezoelectric strain adds is left out.", "r in pm/V, with its electrons' and its ions' parts in brackets, and x along a, y along b and z normal to both: r₄₃ = +8.34 (+8.01, +0.32), r₃₂ = +7.60 (+7.85, −0.26), r₆₁ = −5.24 (−3.72, −1.52), r₁₂ = −3.30 (−3.62, +0.32), r₆₃ = −2.04 (−1.95, −0.09), r₅₂ = −1.77 (−1.84, +0.07), and the other independent entries are smaller.", "The largest coefficient for any polarisation of the light and direction of the field is 9.69 pm/V, for light polarised at θ = 38° from z and φ = 102° from x, and a field at θ = 32° from z and φ = 99° from x. The clamped permittivity along that field is 13.7.", "Of that coefficient, taken as positive, the electrons give +9.56 pm/V and the ions +0.13. The ions' largest parts come from the vibrations at 153 cm⁻¹ (+0.49 pm/V, with its kinetic energy 59% on Te, 14% on Cu, 14% on Se and 11% on In), 168 cm⁻¹ (+0.42 pm/V, with 47% on Se, 21% on Cu and 20% on In) and 197 cm⁻¹ (−0.38 pm/V, with 57% on Se, 32% on In and 10% on Te).", "The electrons' refractive index n at low frequency is 3.308 for light polarised along b; 3.315 at θ = 50° from z and φ = 180° from x; 3.371 at θ = 40° from z and φ = 0° from x (x lies along a, and z is normal to a and b). A field E changes the refractive index n by −n³rE/2.", "The product n³r reaches 357 pm/V, for about the same light and field as r.", "The ratio of n³r to the clamped permittivity along the field reaches 26.1 pm/V, for about the same light and field as r."]}, "run_times": {"this_property": ["r²SCAN DFPT Raman tensors and χ⁽²⁾ with their ground state (8 atoms, 4×4×4 k-mesh, 972-point k-mesh for the density and further k-points of its own for the field's response): 38 min on 16 vCPUs (AMD EPYC).", "r²SCAN+rVV10 finite-difference Γ-point phonons with their ground state (8 atoms, 189 k-points): 12 s on one H100 GPU.", "r²SCAN DFPT permittivity and Born charges with their ground state (8 atoms, 189 k-points, 825-point k-mesh for the density and further k-points of its own for the field's response): 4.6 min on 16 vCPUs (Intel Xeon).", "Together these used 11 vCPU-hours and 12 s of an H100."]}}